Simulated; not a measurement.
{"formula": "BaCrS2", "space_group": "P4/nmm", "property": "magnetocrystalline anisotropy and orbital moments", "method": {"name": "r²SCAN with spin–orbit coupling, in the projected form, by second variation, summed by tetrahedra", "program": "dft", "known_error": "On 20 ferromagnetic metals in our tests, given their measured structures and orders, it had the measured easy direction for 16 and the anisotropy constant within a factor of two for 10, but another order can reverse its sign. r²SCAN has no unique form for spins that can tilt. On 60 random magnets with small cells, in the DFT code but with smearing, older PAW data and coarser k-meshes, the spin–orbit part in its multicollinear form, which we trust less, differed from the projected form's by a median of 21%, and had the other sign for 6. In the projected form, second variation came within 10% of self-consistent runs for 56 of the 58 of those that had both."}, "notes": ["These values belong to the calculated collinear order, which may well not be the real one, and another order would have others.", "The anisotropy is for 0 K, and includes the dipolar energy. We haven't tested the orbital moments against measurements.", "An element's sites are numbered as they come in the structure.", "The remaining notes are on the crystal's structure and ground state.", "r²SCAN can give a metal moments that are too large, or that the real one lacks, and can choose the wrong order.", "r²SCAN puts the magnetic metals Cr, Fe and Co too low in energy beside many of their compounds, so this crystal's energy above the hull may be too high."], "caution": "The crystal's structure or ground state is in some doubt; see the notes after the results.", "structure": {"origin_choice": 2, "cell": {"a": 4.615, "c": 9.147}, "sites": [["Ba", "2c", 0.25, 0.25, 0.3114], ["Cr", "2c", 0.25, 0.25, 0.9158], ["S", "2a", 0.75, 0.25, 0], ["S", "2c", 0.25, 0.25, 0.6512]], "relaxed_in": "r²SCAN", "starting_structure": "a measured one from the Crystallography Open Database"}, "values": {"anisotropy_constant_MJ_per_m3": 0.17, "anisotropy_energy_meV_per_magnetic_atom": 0.1, "easy_axis": "c", "direction_is_clear_of_the_k_point_error": true, "orbital_moments_μB": {"spins along c": {"Cr": -0.021}, "spins along a": {"Cr": -0.011}}}, "ground_state": {"method": "r²SCAN", "program": "dft", "energy_above_hull_meV_per_atom": 14, "magnetic_order": "antiferromagnetic", "kind_of_order_is_decided_in_this_method": false}, "notes_on_the_results": {"notes": ["In the calculated order, spins are parallel out to 7.46 Å, and opposed in all of the Cr–Cr pairs at 8.28 Å and in all at 9.15 Å. The real crystal's pattern can be another.", "Spin–orbit coupling is added to the collinear state by second variation. In r²SCAN the spin moments within atomic spheres are Cr ±3.31, S1 ±0.05 μB.", "The easiest direction is c. Spins along a cost 0.104 meV per magnetic atom more, and along b, the hardest, 0.104. The barrier between the first two is K = 0.171 MJ/m³, to within about 0.005 from the k-points and how they are summed.", "In meV per magnetic atom, the energy along a less that along c is made of +0.213 from spin–orbit coupling in second variation with smearing, −0.001 from removing the smearing and −0.108 from the dipolar fields between the atoms (without a sample's shape). Half the change in each element's spin–orbit energy is Ba +0.031, Cr +0.185, S −0.003. That splits what two elements cause together equally between them, and would add up to the first part if second order were exact.", "Orbital moments are means over a site's atoms, projected on orthogonalised (Löwdin) atomic orbitals, in second variation, and positive where parallel to the atom's spin.", "The dipolar part is summed over the spin density of the run without spin–orbit coupling. It leaves out each atom's field on itself, taking an atom to be all the points that lie nearest to it. With touching spheres as the atoms, it would be −0.103 meV per magnetic atom, in place of −0.108.", "In its projected form, r²SCAN sees the spin density only along the direction that is being tested, so a tilt of the spins away from that direction has no exchange field.", "The finest k-mesh has 784 points. The directions' energies are summed on it by tetrahedra, which have no smearing but converge more slowly with the k-mesh. The density, the spin and orbital moments and the elements' shares have a Gaussian smearing of 0.1 eV. The PAW data and the cutoff, of 528 eV, are the defaults of the DFT code.", "The remaining notes are on the crystal's structure and ground state.", "The crystal's relaxation began in space group Pmmn with 8 atoms in the primitive cell, and ended within 0.03 Å of the higher symmetry of space group P4/nmm.", "The magnetic order is undecided, since the lowest states are too close to rank with confidence.", "The ground state's bands, in r²SCAN, touch or overlap only slightly, and that functional can close a real gap."]}, "run_times": {"this_property": ["r²SCAN single point (16 atoms, 98 k-points, spin-polarised): 30 s on 8 vCPUs (Intel Xeon).", "NumPy and SciPy, dipolar sum over the spin density: 10 s on 8 vCPUs (Intel Xeon).", "r²SCAN single point with force-theorem magnetic anisotropy, continued from the converged state, 2 runs (16 atoms, 98 k-points, spin-polarised): 3.0 min and 8.3 min (784-point k-mesh for the non-self-consistent bands) on 8 vCPUs (Intel Xeon).", "Together these used 95 vCPU-minutes."]}}